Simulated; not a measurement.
{"formula": "Ca3ScTe4", "space_group": "Cmmm", "property": "plasma frequency and Fermi velocity", "method": {"name": "r²SCAN+rVV10", "program": "The DFT code and BoltzTraP2 26.3.1", "known_error": "In our tests on 28 metals, its plasma frequencies missed the measured ones by 13% in the median and were mostly too high, most of all in the magnets Fe and FeSn, at 1.7 and 2.6 times the measured."}, "notes": ["BoltzTraP2 interpolated the bands from 152 irreducible k-points. The sums over the Fermi surface are at 300 K, without spin–orbit coupling. The plasma frequency is Drude's, unscreened. All electrons are taken to have one mean free path λ, which isn't calculated. Correlations that make electrons heavier are left out.", "These are the figures of the magnetic order that is given, and can change much with that order."], "caution": "The crystal's structure or ground state is in some doubt; see the notes after the results.", "values": {"plasma_frequency_eV": 2.64, "rms_fermi_velocity_1e5_m_per_s": 4.87, "resistivity_times_mean_free_path_1e-16_ohm_m2": 35.0, "lowest_plasma_frequency_eV": 2.41, "highest_plasma_frequency_eV": 2.9, "resistivity_times_mean_free_path_along_best_axis_1e-16_ohm_m2": 28.7, "resistivity_times_mean_free_path_along_worst_axis_1e-16_ohm_m2": 41.0, "spin_polarisation_of_current_percent": 2}, "structure": {"cell": {"a": 8.809, "b": 12.408, "c": 4.369}, "sites": [["Ca", "2a", 0, 0, 0], ["Ca", "4f", 0.25, 0.25, 0.5], ["Sc", "2b", 0.5, 0, 0], ["Te", "4h", 0.2629, 0, 0.5], ["Te", "4i", 0, 0.2572, 0]], "relaxed_in": "r²SCAN+rVV10", "starting_structure": "a calculated one from the Alexandria database"}, "ground_state": {"method": "r²SCAN+rVV10", "program": "dft", "energy_above_hull_meV_per_atom": 53, "magnetic_order": "ferromagnetic", "kind_of_order_is_decided_in_this_method": false}, "notes_on_the_results": {"notes": ["The plasma frequency is 2.90 eV along c, 2.59 along b and 2.41 along a, with a root mean square of 2.64.", "The resistivity times λ is 28.7 × 10⁻¹⁶ Ω m² along c, 37.7 along b and 41.0 along a, with a harmonic mean of 35.0.", "The mean plasma frequency is 1.88 eV for the majority spin and 1.85 eV for the minority spin, which add in squares. In these sums the two spins have 0.19 and 0.15 states per eV and atom, with root-mean-square velocities of 4.63 and 5.17 × 10⁵ m/s. With one relaxation time, the current's spin polarisation is 2%, in favour of the majority spin.", "The remaining notes are on the crystal's structure and ground state.", "The magnetic order is undecided, since the lowest states are too close to rank with confidence. DFT often gives a metal weak moments that the real one lacks, so this one's may not be real."]}, "run_times": {"this_property": ["r²SCAN+rVV10 single point with band energies, 3 runs (8 atoms, 432 k-points, spin-polarised): from 30 s (bands at 65 k-points) to 38 s (bands at 320 k-points) on 16 vCPUs (AMD EPYC), summing to 1.7 min.", "BoltzTraP2, band interpolation and Boltzmann transport, 2 runs (8 atoms): 3 s (6 bands, 65 irreducible k-points) and 3 s (5 bands, 152 irreducible k-points) on 4 vCPUs (AMD EPYC).", "Together these used 28 vCPU-minutes."]}}